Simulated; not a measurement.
{"property": "core-level binding energies and their shifts (XPS)", "surface": "Si₀.₅Ge₀.₅(100), with OH on each dimer's Si and H on its Ge, on alternate sides of the row", "species": "What this step leaves on the surface.", "step": "First ligand exchange, on Si₀.₅Ge₀.₅(100), with OH on each dimer's Si and H on its Ge, on alternate sides of the row: HfCl₄ binds at O–H and loses Cl as HCl", "equation": "O–H* + HfCl₄ → O–HfCl₃* + HCl", "notation": "A star marks what is bound to the surface.", "molecules": ["HfCl₄, hafnium tetrachloride", "HCl, hydrogen chloride"], "structure_from": "r²SCAN+rVV10 in our DFT code relaxed it, after a search with a learned potential. In that functional the step's energy is -0.38 eV, where a negative one is downhill. That doesn't show that the step occurs, and the product may have lower forms.", "series": ["Core levels after a step on several surfaces: HfCl₄ binds at X–H and loses Cl as HCl, changing the surface", "Core levels after a step on Si₀.₅Ge₀.₅(100), with OH on each dimer's Si and H on its Ge, on alternate sides of the row: MCl₄ binds at O–H and loses Cl as HCl, changing the central atom M", "Core levels after a step on Si₀.₅Ge₀.₅(100), with OH on each dimer's Si and H on its Ge, on alternate sides of the row: HfL₄ binds at O–H and loses L as HL, changing the ligand L"], "slab": "The slab was cut from the bulk crystal, with 7 atomic layers and an H-capped back. The lowest 2 layers and their H are held. The best arrangements from annealing with the learned potential PET-MAD-S were at most 0.01 eV lower in DFT. Here its cell has 28 Si, 28 Ge, 4 O, 23 H, Hf and 3 Cl in all, on 1.22 nm², which makes 0.82 of the added species per nm². The alloy is one random arrangement, with each layer half Ge and every dimer Si–Ge, whereas Ge gathers at a real face.", "definition": "A binding energy is the energy that takes one electron out of that atom's core shell, with the other electrons relaxed and the nuclei held, as in the main line of an X-ray photoelectron spectrum (XPS). It counts from the clean face's vacuum level, with the substrate's own lines held where they are on the clean face, as spectra are aligned in practice. A measured spectrum counts from the sample's Fermi level, and so lies several eV lower, so it's the distances between the lines here, the substrate's included, that compare with one. A shift is this line less the other, so that a positive one is a higher binding energy. Its initial-state part is the change in the depth of the shell's Kohn–Sham level without a hole, and its final-state part is the rest, which is negative where the hole is better screened. Satellites, multiplets and vibrations are left out.", "method": "Plane-wave PAW DFT in VASP 6.6.1, in r²SCAN, HSE06 and PBEsol, all on that one structure, with a cutoff of 450 eV, real-space projectors, Gaussian smearing of 0.05 eV, a shifted 2×2 mesh, and the Coulomb kernel cut off across the vacuum. The PAW files are Si_GW, Ge_d, O, H, Hf_sv_GW and Cl_GW. Each energy is the difference of two self-consistent total energies, with and without the hole (ΔSCF). The hole is spherical and has no spin, and the rest of the core is frozen. The runs have no spin. The electron leaves the slab. Our own classical correction turns the thin slab, with a hole in every cell, into a thick solid with one hole. It treats the hole as a charge in a layered dielectric (after Komsa and Pasquarello, Phys. Rev. Lett. 110, 095505, 2013), whose permittivity is the slab's own answer to a field in r²SCAN. With a hole the bands' fillings are held, with few or no empty bands, so VASP's warnings of too few bands and of their order are expected. The energy is minimised until a step gains under 3 meV, or for at most 16 steps (twice, if those still gain over 30), in PBEsol from the ground state's orbitals, and then in each other functional from the last one's. That aims at the state which grows out of the ground state, though where the hole pulls an empty level down, electrons can drift into it. Ge's 3d shell is in the valence, so a hole in its 3p shell stands in for one in 3d. HSE06 took one point of that mesh, plus r²SCAN's change from there to the whole mesh. Charges are Bader's, from critic2, and count the hole's own. They're only a rough guide to a shift, since a hole makes its atom's basin swell, and the border between two atoms of one element moves easily. So a species' gain of Bader electrons overstates what the hole draws from the slab, most of all where its atom is bonded to the surface. A bond here is a distance within about 0.4 Å of the sum of two covalent radii.", "scale": "The calculation gives only differences, so each functional is made to match one measured line of each element, which no shift depends on: Hf 4f7/2 at 14.2 eV from the Fermi level in hafnium (as given by the X-Ray Data Booklet), with HSE06 made to match r²SCAN on HfCl4 gas instead; Cl 2p3/2 at 207.39 eV in HCl gas (as given by Beach, 1985); O 1s at 539.9 eV in H2O gas (as given by Ozaki et al., 2016); Ge 3d5/2 at 36.85 eV in GeH4 gas (our estimate from the unresolved doublet's 36.9 eV in Perry and Jolly, 1973, on a later calibration); Si 2p3/2 at 107.1 eV in SiH4 gas (our estimate from the 107.3 eV that Ozaki et al., 2016 give for Si 2p, which we take for the doublet's centre). ", "known_errors": "Our lab check was on bare and ended faces of Si, Ge, diamond and SiC, small organic molecules on Si and Ge, and bare III–V faces. r²SCAN missed 31 measured shifts between two lines of one element in one sample by 0.12 eV on average, or 25% of their mean size (HSE06 by 0.12 eV and PBEsol by 0.14 eV), and by 0.6 at most, and had the right sign in 24 of the 25 of 0.2 eV or more. It missed 6 distances between lines of unlike elements by 0.17 eV on average, or 0.06% (HSE06 by 0.16 eV and PBEsol by 0.24 eV), and by 0.3 at most. In a change of those from one species or surface to another it missed by 0.23 eV, or 25% of the changes' mean size. That met our own marks. It had no case like this one, with such a species on this sort of substrate, so these values' errors may be larger. A transition metal's own line in a compound is less sure: r²SCAN missed 6 measured shifts of Ti, Cr, Fe and Co between gases by 0.45 eV on average, or 18% (HSE06 by 0.30 eV). The scale of Hf is set in a metallic crystal, and carries over to other materials less well. On such scales r²SCAN's binding energies of gases were off from measurements by -0.1 to +0.1 eV for Sn, -1.2 to -0.3 eV for Ti, -1.1 to -0.3 eV for Cr, +0.3 to +0.4 eV for Fe and +0.2 to +0.9 eV for Co (at most 0.3%), and no other element was tested. A distance between such a line and another element's has that error too, and shifts between like compounds should be surer. On the molecules by which we chose the PAW files, r²SCAN's shifts differed on average from those of all-electron PySCF, whose whole core relaxes, by 0.04 eV for Hf (2%; 3 molecules; 0.25 eV in the final-state part alone), 0.09 eV for Cl (3%; 7 molecules; 0.03 eV in the final-state part alone), 0.03 eV for O (2%; 8 molecules; 0.05 eV in the final-state part alone), 0.04 eV for Ge (1%; 5 molecules; 0.10 eV in the final-state part alone) and 0.18 eV for Si (7%; 6 molecules; 0.11 eV in the final-state part alone). In tests on a few insulators and semiconductors, a line moved by 0.03 eV on average and 0.16 at most with the holes twice as far apart, at the same coverage (21 holes, in PBEsol); by 0.03 eV on average and 0.10 at most with a thicker slab (9 holes, in PBEsol); by 0.01 eV on average and 0.08 at most with a finer k-mesh (15 holes, in PBEsol); by 0.03 eV on average and 0.13 at most with a cutoff of 600 eV and exact projectors (9 holes, in r²SCAN). Between our thin slabs of one compound, the distance of the substrate's own lines from each other varies by up to about 0.4 eV (0.7 in SrTiO₃). No shift of a surface species from a free molecule was checked against measurements, and such a one also has the error of the face's vacuum level. The lines are for this coverage, and include the field of the species in the other cells. In three PBEsol tests outside metals, a quarter of the coverage moved a line by 0.14 to 0.37 eV, or 14 to 27% of the species' change to the vacuum level. A line also depends on its structure: bonds 0.02 Å shorter moved one molecule's Hf 4f by 0.22 eV.", "substrate": {"about": "Its own lines are of a hole on one atom near the clean slab's middle, which is only 6 Å under its outermost atoms, moved by their initial-state shifts to the mean of that element's atoms there.", "binding_energy_eV": {"Si 2p3/2": {"r²SCAN": 103.64, "HSE06": 103.74, "PBEsol": 103.76}, "Ge 3d5/2": {"r²SCAN": 33.32, "HSE06": 33.42, "PBEsol": 33.37}}, "standard_deviation_of_those_atoms'_levels_in_r²SCAN_eV": {"Si": 0.15, "Ge": 0.1}, "electronic_permittivity_in_the_slab's_middle_in_r²SCAN": 12.3, "change_of_the_vacuum_level_from_the_clean_face's_in_r²SCAN_eV": 0.41}, "lines": [{"line": "Hf 4f7/2", "atom": "Hf1", "which_is": "Hf in Cl3Hf, bonded to 3 Cl, and to O of the surface", "atoms_like_it_with_itself": 1, "bond_lengths_ang": {"Cl": [2.31, 2.33, 2.33], "surface O": [1.88]}, "height_over_the_clean_face's_outermost_heavy_atom_ang": 1.6, "doubt": "Its energy was slow to settle, probably as electrons drifted into a level that the hole pulls down. So every functional's value may include some or all of that transfer, and a measured line may be split, or lie higher. ", "binding_energy_eV": {"r²SCAN": 21.91, "HSE06": 21.99, "PBEsol": 21.55}, "shifts": [{"from": "free HfCl4's Hf bonded to 4 Cl", "eV": {"r²SCAN": -2.36, "HSE06": -2.28, "PBEsol": -2.34}, "initial-state_part_in_r²SCAN_eV": -0.68, "final-state_part_in_r²SCAN_eV": -1.68}], "in_r²SCAN": {"bader_charge_without_and_with_the_hole_e": [2.39, 2.36], "species'_gain_of_bader_electrons_with_the_hole": 0.48, "correction_for_the_hole's_images_already_included_eV": 2.9}}, {"line": "Cl 2p3/2", "atom": "Cl2", "which_is": "Cl in Cl3Hf, bonded to Hf", "atoms_like_it_with_itself": 3, "bond_lengths_ang": {"Hf": [2.33]}, "hydrogen_bonds": ["accepted from O, 2.55 Å from the H"], "height_over_the_clean_face's_outermost_heavy_atom_ang": 1.9, "binding_energy_eV": {"r²SCAN": 204.45, "HSE06": 204.5, "PBEsol": 204.42}, "shifts": [{"from": "free HfCl4's Cl bonded to Hf", "eV": {"r²SCAN": -1.67, "HSE06": -1.65, "PBEsol": -1.72}, "initial-state_part_in_r²SCAN_eV": -0.4, "final-state_part_in_r²SCAN_eV": -1.27}], "in_r²SCAN": {"bader_charge_without_and_with_the_hole_e": [-0.62, 0.09], "species'_gain_of_bader_electrons_with_the_hole": 0.18, "range_of_the_like_atoms'_initial-state_shifts_from_this_one_eV": [-0.17, 0.05], "correction_for_the_hole's_images_already_included_eV": 3.08}}, {"line": "O 1s", "atom": "O3", "which_is": "surface O bonded to Si, and to Hf of the species", "atoms_like_it_with_itself": 1, "bond_lengths_ang": {"Si": [1.67], "species Hf": [1.88]}, "height_over_the_clean_face's_outermost_heavy_atom_ang": 0.0, "binding_energy_eV": {"r²SCAN": 536.15, "HSE06": 536.12, "PBEsol": 536.18}, "in_r²SCAN": {"bader_charge_without_and_with_the_hole_e": [-1.41, -0.84], "correction_for_the_hole's_images_already_included_eV": 2.82}}], "agreement_of_the_functionals": {"shifts_whose_sign_they_agree_on": 2, "shifts_whose_sign_they_disagree_on": 0, "their_mean_span": "0.07 eV, or 4% of the shifts' mean size"}, "clean_face's_top_atoms'_binding_energies_in_r²SCAN_eV": ["O bonded to H and Si, 0.0 Å deep: 536.54"], "structure": {"about": "In Å, with z along the outward normal. The atoms with lines are numbered, and the rest of the species and the slab's nearest atoms follow.", "cell_ang": [[11.067, 0.0, 0.0], [0.0, 11.067, 0.0], [0.0, 0.0, 24.0]], "atoms": ["Hf1 0.00 0.00 0.00", "Cl2 -0.39 -2.29 0.23", "O3 -0.68 0.56 -1.66", "Cl 2.29 0.46 0.03", "Cl -1.08 1.18 1.66", "Si -1.09 1.03 -3.21", "H 4.35 0.66 -1.30", "H -0.11 -4.37 -1.22", "H 2.29 -2.52 -1.71", "O 5.24 0.43 -1.56", "Ge -1.97 -0.80 -4.46", "Ge 0.76 1.97 -4.37", "O -0.58 -5.06 -1.69", "Ge -2.82 2.76 -3.17", "H 2.11 3.50 -1.72", "H -3.21 3.10 -1.73", "H -3.41 -2.04 -1.69"]}, "run_times": ["the ground state of a slab in VASP, in PBEsol and then r²SCAN, with its answer to a field (87 atoms): 867 s on 16 vCPUs (Intel Xeon).", "the ground state of a slab in VASP, in PBEsol and then r²SCAN and then HSE06 (87 atoms): 1,450 s on 16 vCPUs (AMD EPYC).", "a core hole of a slab in VASP, in PBEsol and then r²SCAN, 3 runs (87 atoms): 492 to 944 s each on 16 vCPUs (AMD EPYC).", "a core hole of a slab in VASP, in PBEsol and then r²SCAN and then HSE06, 3 runs (87 atoms): 1,084 to 1,720 s each on 16 vCPUs (AMD EPYC, Intel Xeon)."]}